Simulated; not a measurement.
{"formula": "Ba2Pd4AgSb3", "space_group": "P-4m2", "property": "orbital make-up of the electronic states", "method": {"name": "r²SCAN, with Löwdin's projections of the states", "program": "our DFT code", "known_error": "In our tests on 61 crystals, our DFT code and VASP agreed within 0.05 eV on a centre and 1 point on a share nine times in ten, but another choice of orbitals often changes a share by 10 to 60% of itself, and typically moves a centre by 0.1 eV, or by 0.3 for an early metal's d and 0.7 for a metal's p."}, "notes": ["Our DFT code projects the states on free atoms' orbitals, made orthogonal by Löwdin's method, and our own script averages over energy, so counts and shares are approximate.", "A shell's centre is the mean energy of the middle 80% of its filled states, over all its element's atoms, and its marks are the means around their 10% and 90% points. Its count includes its share of the bonds, so a formally empty shell has one too.", "Energies are from the Fermi level, and states are counted down to −12 eV, or −17 for Ba 5p, Sb 5s and Sb 5p. A shell may have gaps between its marks, so its centre is a mean and needn't be a level. Weight in a distant band can pull a mark far out, and the centre too.", "Densities of states are of both spins, and are converged to about 5%, except beside narrow peaks and in dips. Those at the Fermi level are averaged over about 0.1 eV, so beside a steep edge they take in its tail.", "The rest of the states lies in shells that aren't named, such as most elements' outer s, or in no orbital, as between the atoms. Most metals' empty p shells aren't projected on, so their neighbours' counts and shares take in part of that weight.", "The empty d shell of Ba is projected on for the shares, and not for the counts.", "The d shell of Ba is wide enough to take in part of the neighbours' states, so its weight at the Fermi level can be too high.", "These states are calculated without spin–orbit coupling, which would split Ba 5p and Sb 5p."], "values": {"filled_shells": {"Ba 5p": {"electrons_per_atom": 6.0, "centre_eV": -13.4, "lower_mark_eV": -13.5, "upper_mark_eV": -12.7}, "Pd 4d": {"electrons_per_atom": 9.4, "centre_eV": -2.92, "lower_mark_eV": -4.4, "upper_mark_eV": -1.5}, "Ag 4d": {"electrons_per_atom": 9.9, "centre_eV": -4.57, "lower_mark_eV": -5.1, "upper_mark_eV": -2.7}, "Sb 5s": {"electrons_per_atom": 1.7, "centre_eV": -9.57, "lower_mark_eV": -10.2, "upper_mark_eV": -4.8}, "Sb 5p": {"electrons_per_atom": 3.8, "centre_eV": -2.94, "lower_mark_eV": -5.0, "upper_mark_eV": -0.5}}, "states_at_the_fermi_level_per_eV_per_atom": 0.47, "mean_states_per_eV_per_atom_in_ranges_from_the_fermi_level": {"−1.5 to 0 eV": 0.57, "−0.3 to 0 eV": 0.5, "0 to 0.3 eV": 0.46, "0 to 1.5 eV": 0.34}, "shares_at_the_fermi_level_percent": {"Sb 5p": 39, "Pd 4d": 29, "Ba 5d": 19, "Sb 5s": 2, "Ag 4d": 1, "the rest": 10}, "states_at_the_fermi_level_per_eV_per_atom_of_its_element": {"Ba 5d": 0.44, "Pd 4d": 0.34, "Ag 4d": 0.05, "Sb 5s": 0.034, "Sb 5p": 0.61}}, "structure": {"cell": {"a": 4.735, "c": 10.688}, "sites": [["Ba", "2g", 0, 0.5, 0.2516], ["Pd", "1a", 0, 0, 0], ["Pd", "1b", 0.5, 0.5, 0], ["Pd", "2g", 0, 0.5, 0.6256], ["Ag", "1c", 0.5, 0.5, 0.5], ["Sb", "1d", 0, 0, 0.5], ["Sb", "2g", 0, 0.5, 0.8763]], "relaxed_in": "r²SCAN", "starting_structure": "a calculated one from the Alexandria database"}, "ground_state": {"method": "r²SCAN", "program": "our DFT code", "energy_above_hull_meV_per_atom": 0, "magnetic_order": "none"}, "notes_on_the_results": {"notes": ["Within 1.5 eV of the Fermi level the density of states, per eV and atom and averaged over about 0.1 eV, is highest (0.66) at −0.80 eV. Within 1.5 eV of the Fermi level it is lowest (0.22) at +1.30 eV."]}, "run_times": {"this_property": ["Our DFT code, r²SCAN single point with density of states, 2 runs (10 atoms, 256 k-points, 1,176-point k-mesh for the density of states): 45 s each on 16 vCPUs (AMD EPYC).", "Of these, the runs added for the analysis of the shells (methods run: r²SCAN) used 12 vCPU-minutes.", "Of these, the runs added for the analysis of the Fermi level (methods run: r²SCAN) used 12 vCPU-minutes.", "A calculation may also rest on runs that weren't added for it."]}}